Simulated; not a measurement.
{"formula": "CsV3O6(SeO3)2", "space_group": "P6_3", "property": "band gap under pressure", "method": {"name": "r²SCAN, from cells of slightly less and more volume with the shape and atoms relaxed, at 0 K", "program": "dft", "known_error": "In our tests of r²SCAN on nine mostly stiff crystals without moments, the gap's dE/d ln V was on average 1.0 eV from the measured one and its dE/dP 7 meV per GPa, though a soft crystal's error per GPa can be many times that."}, "notes": ["The remaining notes are on the crystal's structure and ground state.", "In a chromate or an alkali metal's vanadate, the gap in r²SCAN can be too wide, as four were by 15 to 23% in our tests."], "caution": "Some of these results are doubtful; see the notes after them.", "values": {"gap_slope_with_pressure_meV_per_GPa": -0.1, "gap_slope_with_log_volume_eV": 0.0, "least_direct_gap_slope_with_log_volume_eV": 0.0, "hydrostatic_bulk_modulus_GPa": 34.1}, "structure": {"cell": {"a": 7.124, "c": 11.732}, "sites": [["Cs", "2b", "1/3", "2/3", -0.0063], ["V", "6c", 0.1225, 0.3331, 0.3115], ["Se", "2a", 0, 0, 0.0942], ["Se", "2b", "1/3", "2/3", 0.5323], ["O", "6c", 0.0819, 0.5377, 0.2856], ["O", "6c", 0.1164, 0.8663, 0.1572], ["O", "6c", 0.121, 0.8704, 0.8426], ["O", "6c", 0.1995, 0.7834, 0.471]], "relaxed_in": "r²SCAN", "starting_structure": "a measured one from the Crystallography Open Database"}, "ground_state": {"method": "r²SCAN", "program": "dft", "energy_above_hull_meV_per_atom": 0, "band_gap_eV": 2.82, "magnetic_order": "none"}, "notes_on_the_results": {"notes": ["With 2% less and more volume (steps of 0.02 in ln V), and the shape and atoms relaxed, the pressure changes by +0.74 and −0.62 GPa, which is a bulk modulus of 34.1 GPa. Each 1% of volume changes a by 0.14% and c by 0.72%.", "The r²SCAN gap changes by +1 meV when squeezed and by +2 meV when stretched, so dE/d ln V is 0.00 eV and dE/dP is −0.1 meV per GPa. The two sides differ, so that slope is rough.", "The least direct gap changes by +2 meV when squeezed and by +2 meV when stretched, so its dE/d ln V is 0.00 eV and its dE/dP is 0.0 meV per GPa. The two sides differ, so that slope is rough.", "A slope of under 1 eV in the volume is within the method's error, so even its sign is unsure."]}, "run_times": {"this_property": ["r²SCAN relaxation in a fixed cell, 5 runs (36 atoms, 108 k-points): from 36 s (4 steps) to 75 s (7 steps) on 16 vCPUs (AMD EPYC), summing to 4.1 min.", "r²SCAN single point with band energies, 3 runs (36 atoms, 32 k-points, bands at 30 k-points): 17 to 30 s each on 16 vCPUs (AMD EPYC), summing to 70 s.", "Together these used 84 vCPU-minutes."]}}